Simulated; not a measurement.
{"formula": "Rb2MgO2", "space_group": "Ibam", "property": "relaxed structure and formation energy", "method": {"name": "r²SCAN", "program": "dft", "known_error": "On oxides and halides in our tests, it missed measured formation enthalpies by 0.07 eV per atom and volumes by 1% on average. Its competing phases and elements may have used any of our builds. Put on one zero, their energies agreed within 0.13 meV per atom in nine of ten, but about one magnetic run in fifty ended in another state."}, "notes": ["The hull is built from a list of measured and predicted phases of these elements, in the same method. Most of those were relaxed by a learned potential and then loosely by DFT, which in a few left the potential's cell as it was.", "The formation energy is relative to bcc Rb, hcp Mg and O₂ molecules.", "The relaxed crystal is itself among the listed phases, one from the Materials Project.", "The gap in r²SCAN is typically 20 to 30% too narrow, by our tests."], "values": {"formation_energy_eV_per_atom": -1.826, "energy_above_hull_meV_per_atom": 3, "cohesive_energy_eV_per_atom": 3.6, "band_gap_eV": 3.18, "gap_is_direct": false, "least_direct_gap_eV": 3.56, "density_g_per_cm3": 3.98, "volume_Å3_per_atom": 18.95, "magnetic_order": "none", "dimensions_of_bonding": 3, "is_polar": false, "nearest_neighbours_Å": {"Mg–O": 2.0, "Rb–O": 2.79}, "neighbours": {"Rb": "5 O at 2.79 to 3.08 Å [1 more O at 3.41 Å]", "Mg": "4 O at 2.00 Å [MgO₄ tetrahedron, angles 93 to 120°]", "O": "2 Mg at 2.00 Å (87° apart) and 5 Rb at 2.79 to 3.08 Å"}, "shortest_distances_of_other_pairs_Å": {"Mg–Mg": 2.75, "Rb–Mg": 3.15, "Rb–Rb": 3.26}, "lowest_mixture_of_other_formulas": [{"formula": "Rb6MgO4", "space_group": "P6_3mc", "share_of_atoms": 0.733, "formation_energy_eV_per_atom": -1.413, "structure_is_by_analogy": true}, {"formula": "MgO", "space_group": "Fm-3m", "share_of_atoms": 0.267, "formation_energy_eV_per_atom": -2.973, "structure_is_from": "the Materials Project"}], "energy_above_that_mixture_meV_per_atom": 3}, "structure": {"cell": {"a": 6.291, "b": 10.967, "c": 5.494}, "sites": [["Rb", "8j", 0.1396, 0.345, 0], ["Mg", "4a", 0, 0, 0.25], ["O", "8j", 0.1694, 0.0908, 0]], "relaxed_in": "r²SCAN", "before_relaxation": {"source": "a calculated one from the Materials Project", "space_group": "Pbcn", "cell": {"a": 10.932, "b": 6.528, "c": 5.636}, "sites": [["Rb", "8d", 0.1556, 0.1377, 0.0617], ["Mg", "4c", 0, 0.5128, 0.25], ["O", "8d", 0.0907, 0.3345, 0.4943]]}}, "notes_on_the_results": {"notes": ["DFT reaches this structure both by itself and after a learned potential has taken the relaxation's first steps. No distortion of lower symmetry was looked for, except any that an order of spins or orbitals brings, so the crystal may be unstable against one.", "The crystal's relaxation began in space group Pbcn with 20 atoms in the primitive cell, and ended within 0.03 Å of the higher symmetry of space group Ibam.", "Through its 4 O, Mg shares edges with 2 Mg. That count leaves out Rb.", "Another structure of this formula, one from the Materials Project in space group Pbcn, is level with the crystal, and has nearly the same volume.", "No moments survive from a start with parallel spins.", "The band gap is indirect, from the zone-boundary point k = (0, 1, 0) to Γ. The least direct gap lies at Γ. Here k is in the reciprocal axes of the conventional cell."]}, "run_times": {"relaxation_and_ground_state": ["The learned potential PET-MAD, first guess at the structure, which DFT may not use (20 atoms): 15 s on 4 vCPUs (Intel Xeon).", "r²SCAN single point, 4 runs: from 14 s (10 atoms, 72 k-points, spin-polarised) to 29 s (20 atoms, 36 k-points, spin-polarised) on 4 vCPUs (Intel Xeon), summing to 86 s.", "r²SCAN relaxation, 2 runs (20 atoms): 10 s (108 k-points, 2 steps) and 14 s (36 k-points, 6 steps) on 16 vCPUs (Intel Xeon).", "r²SCAN relaxation, 2 runs: 13 s (10 atoms, 72 k-points, 2 steps) and 18 s (20 atoms, 18 k-points, 5 steps) on 4 vCPUs (Intel Xeon).", "r²SCAN single point with band energies, 2 runs (10 atoms, 72 k-points): 9 s (bands at 8 k-points) and 13 s (bands at 76 k-points) on 4 vCPUs (Intel Xeon).", "Together these used 17 vCPU-minutes."]}}